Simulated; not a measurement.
{"formula": "CsV(SO4)2", "space_group": "R-3", "property": "relaxed structure and formation energy", "method": {"name": "r²SCAN+U (U = 1 eV on V)", "program": "dft", "known_error": "On oxides and halides with a U in our tests, it missed measured formation enthalpies by 0.03 eV per atom and volumes by 1% on average. Its competing phases and elements may have used any of our builds. Put on one zero, their energies agreed within 0.13 meV per atom in nine of ten, but about one magnetic run in fifty ended in another state."}, "notes": ["A learned potential took the relaxation's first steps, and DFT finished it. No distortion of lower symmetry was looked for, except any that an order of spins or orbitals brings, so the crystal may be unstable against one.", "The hull is built from a list of measured and predicted phases of these elements, in the same method. Most of those were relaxed by a learned potential and then loosely by DFT, which in a few left the potential's cell as it was.", "The energies of the metals with a U, and of O₂, F₂ and Cl₂, each have a shift that is fitted to measured formation enthalpies.", "A label such as O1 counts that element's sites, in the structure's order.", "The formation energy is relative to bcc Cs, V's fitted energy, orthorhombic S₈ and O₂'s fitted energy.", "In our tests on oxides, the gap in r²SCAN with a U missed measured ones by 0.5 eV on average, and was about as often too wide as too narrow.", "r²SCAN+U can choose the wrong magnetic order, or give one to a crystal that really has none."], "caution": "Some of these results are doubtful; see the notes after them.", "structure": {"cell": {"a": 4.885, "c": 26.464}, "sites": [["Cs", "3a", 0, 0, 0], ["V", "3b", 0, 0, 0.5], ["S", "6c", 0, 0, 0.2298], ["O", "6c", 0, 0, 0.2847], ["O", "18f", 0.0295, 0.4002, 0.8776]], "relaxed_in": "r²SCAN+U (U = 1 eV on V)", "before_relaxation": {"source": "a calculated one from the Alexandria database", "space_group": "R-3", "cell": {"a": 4.97, "c": 26.927}, "sites": [["Cs", "3a", 0, 0, 0], ["V", "3b", 0, 0, 0.5], ["S", "6c", 0, 0, 0.2298], ["O", "6c", 0, 0, 0.2842], ["O", "18f", 0.0301, 0.407, 0.8779]]}}, "values": {"formation_energy_eV_per_atom": -1.986, "energy_above_hull_meV_per_atom": 0, "band_gap_eV": 1.61, "gap_is_direct": false, "least_direct_gap_eV": 1.8, "density_g_per_cm3": 3.42, "volume_Å3_per_atom": 15.19, "magnetic_order": "ferromagnetic", "kind_of_order_is_decided_in_this_method": false, "net_moment_μB_per_formula_unit": 2.0, "dimensions_of_bonding": 3, "is_polar": false, "nearest_neighbours_Å": {"S–O": 1.45, "V–O": 2.01, "Cs–O": 3.1}, "neighbours": {"Cs": "12 O (6 at 3.10 and 6 at 3.75 Å) [6 more O at 4.42 Å]", "V": "6 O at 2.01 Å [VO₆ octahedron]", "S": "4 O (1 at 1.45 and 3 at 1.49 Å)", "O1": "1 S at 1.45 Å and 3 Cs at 3.10 Å", "O2": "1 S at 1.49 Å, 1 V at 2.01 Å (S–O–V 139°) and 1 Cs at 3.75 Å"}, "shortest_distances_of_other_pairs_Å": {"Cs–S": 3.93}, "lowest_mixture_of_other_formulas": [{"formula": "V2(SO4)3", "space_group": "P2_1/c", "share_of_atoms": 0.708, "formation_energy_eV_per_atom": -1.86, "structure_is_from": "the Materials Project"}, {"formula": "Cs2SO4", "space_group": "Pnma", "share_of_atoms": 0.292, "formation_energy_eV_per_atom": -2.128, "structure_is_from": "the Materials Project"}], "energy_above_that_mixture_meV_per_atom": -48}, "notes_on_the_results": {"notes": ["The lowest orders that were compared lie within 1 meV per magnetic atom of each other, so in this method the crystal would order only below about 10 K, if at all, unless other pairs of spins couple more strongly.", "Through its 6 O, V shares corners with 6 S. Through its 4 O, S shares corners with 3 V. That count leaves out Cs.", "Another structure of this formula, one from the Materials Project in space group P-3, lies 1 meV per atom below the crystal, which counts as a tie, and has nearly the same volume.", "The magnetic order is undecided, since the lowest states are too close to rank with confidence.", "Occupations of the d shells' natural orbitals, out of 1 for each spin, with U = 1 eV on V: V, majority 0.99 × 2, 0.21 × 2, 0.14 and minority 0.19 × 2, 0.10, 0.06 × 2.", "The electrons with a U may settle in several states, and this is the lowest that a search found in this cell.", "The band gap is indirect, from the zone-boundary point k = (0.5, 0, 0.5) to Γ. Both edges of the gap belong to the majority spin. The least direct gap within one spin lies at the zone-boundary point k = (0, 0.5, 1). Here k is in the reciprocal axes of the conventional cell."]}, "run_times": {"relaxation_and_ground_state": ["The learned potential PET-OMat, first guess at the structure, which DFT may not use (12 atoms): 11 s on 4 vCPUs (AMD EPYC).", "r²SCAN+U single point, 9 runs: from 6 s (12 atoms, 50 k-points, light settings) to 14 s (12 atoms, 50 k-points, spin-polarised) on 4 vCPUs (Intel Xeon), summing to 89 s.", "r²SCAN+U single point, 4 runs (spin-polarised): from 8 s (24 atoms, 64 k-points, light settings) to 37 s (24 atoms, 128 k-points) on 16 vCPUs, summing to 71 s.", "r²SCAN+U search for the lowest filling of the orbitals, 2 runs (12 atoms, 16 k-points, spin-polarised, light settings): 11 to 26 s each on 4 vCPUs (Intel Xeon).", "r²SCAN+U relaxation (12 atoms, 50 k-points, spin-polarised, 6 steps): 6 s on 16 vCPUs (AMD EPYC).", "r²SCAN+U single point with band energies, 2 runs (12 atoms, 256 k-points, spin-polarised): 17 s (bands at 65 k-points) and 19 s (bands at 78 k-points) on 16 vCPUs (Intel Xeon).", "Together these used 39 vCPU-minutes."]}}